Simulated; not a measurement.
{"formula": "SrCl2·2H2O", "space_group": "C2/c", "property": "infrared spectrum", "method": {"name": "r²SCAN+rVV10, from the harmonic vibrations at Γ and the Born charges, with the response to a field in r²SCAN", "program": "dft", "known_error": "In our tests of r²SCAN on 200 measured infrared and Raman lines of 41 crystals, half of the frequencies were within 1.6% and nine in ten within 7%, soft ones worst, but no intensity was compared with a measurement."}, "notes": ["By symmetry, the optical modes are 13Ag + 14Bg, seen in Raman spectra alone; and 12Au + 12Bu, seen in infrared spectra alone.", "Only a few kinds of bond are examined in naming a mode's motion, so it may also stretch others.", "The lines are at their harmonic, transverse frequencies. Stability away from Γ wasn't calculated. Intensities are areas, averaged over directions and for a mole of the formula as it's written. A relative one has the largest as 100, and is null where symmetry forbids the line. Brackets give the direction of the field that is absorbed. Only the main shares of the kinetic energy are given.", "Harmonic stretches of bonds to H lie several per cent above the real ones.", "The remaining notes are on the crystal's structure and ground state.", "The gap in r²SCAN+rVV10 is typically 20 to 30% too narrow, by our tests."], "caution": "Some of these results are doubtful; see the notes after them.", "values": {"infrared_active_lines": 24, "strongest_line_cm-1": 3565, "its_intensity_km_per_mol": 1660, "total_intensity_km_per_mol": 6788, "highest_polar_longitudinal_frequency_cm-1": 3602, "lines": [{"frequency_cm-1": 47, "symmetry": "Bg", "relative_intensity": null, "raman_active": true, "kinetic_energy": "Sr 76%"}, {"frequency_cm-1": 95, "symmetry": "Ag", "relative_intensity": null, "raman_active": true, "kinetic_energy": "Cl 62%, Sr 20%, O 16%"}, {"frequency_cm-1": 106, "symmetry": "Bg", "relative_intensity": null, "raman_active": true, "kinetic_energy": "Cl 66%, Sr 23%"}, {"frequency_cm-1": 119, "symmetry": "Ag", "relative_intensity": null, "raman_active": true, "kinetic_energy": "Sr 58%, Cl 31%"}, {"frequency_cm-1": 120, "symmetry": "Bu (⊥ b)", "relative_intensity": 7, "raman_active": false, "kinetic_energy": "Cl 57%, Sr 41%"}, {"frequency_cm-1": 123, "symmetry": "Au (∥ b)", "relative_intensity": 0, "raman_active": false, "kinetic_energy": "Cl 92%"}, {"frequency_cm-1": 123, "symmetry": "Bg", "relative_intensity": null, "raman_active": true, "kinetic_energy": "Sr 69%, Cl 19%"}, {"frequency_cm-1": 127, "symmetry": "Au (∥ b)", "relative_intensity": 3, "raman_active": false, "kinetic_energy": "Cl 50%, Sr 30%, O 17%"}, {"frequency_cm-1": 134, "symmetry": "Bu (⊥ b)", "relative_intensity": 3, "raman_active": false, "kinetic_energy": "Cl 75%, Sr 18%"}, {"frequency_cm-1": 140, "symmetry": "Ag", "relative_intensity": null, "raman_active": true, "kinetic_energy": "Cl 95%"}, {"frequency_cm-1": 141, "symmetry": "Bg", "relative_intensity": null, "raman_active": true, "kinetic_energy": "Cl 79%"}, {"frequency_cm-1": 154, "symmetry": "Bu (⊥ b)", "relative_intensity": 5, "raman_active": false, "kinetic_energy": "Cl 57%, Sr 26%, O 16%"}, {"frequency_cm-1": 166, "symmetry": "Ag", "relative_intensity": null, "raman_active": true, "kinetic_energy": "Cl 73%"}, {"frequency_cm-1": 186, "symmetry": "Au (∥ b)", "relative_intensity": 4, "raman_active": false, "kinetic_energy": "Cl 73%"}, {"frequency_cm-1": 196, "symmetry": "Bg", "relative_intensity": null, "raman_active": true, "kinetic_energy": "O 68%, Cl 19%", "motion": "shifts H₂O groups"}, {"frequency_cm-1": 201, "symmetry": "Bg", "relative_intensity": null, "raman_active": true, "kinetic_energy": "Cl 85%"}, {"frequency_cm-1": 202, "symmetry": "Ag", "relative_intensity": null, "raman_active": true, "kinetic_energy": "O 77%", "motion": "shifts H₂O groups"}, {"frequency_cm-1": 208, "symmetry": "Bg", "relative_intensity": null, "raman_active": true, "kinetic_energy": "O 74%", "motion": "shifts H₂O groups"}, {"frequency_cm-1": 208, "symmetry": "Au (∥ b)", "relative_intensity": 0, "raman_active": false, "kinetic_energy": "O 84%", "motion": "shifts H₂O groups"}, {"frequency_cm-1": 210, "symmetry": "Ag", "relative_intensity": null, "raman_active": true, "kinetic_energy": "O 62%, Cl 25%", "motion": "shifts H₂O groups"}, {"frequency_cm-1": 213, "symmetry": "Bu (⊥ b)", "relative_intensity": 7, "raman_active": false, "kinetic_energy": "O 67%, Cl 17%", "motion": "shifts H₂O groups"}, {"frequency_cm-1": 220, "symmetry": "Bu (⊥ b)", "relative_intensity": 0, "raman_active": false, "kinetic_energy": "O 66%", "motion": "shifts H₂O groups"}, {"frequency_cm-1": 238, "symmetry": "Au (∥ b)", "relative_intensity": 2, "raman_active": false, "kinetic_energy": "O 65%, Cl 24%", "motion": "shifts H₂O groups"}, {"frequency_cm-1": 263, "symmetry": "Bu (⊥ b)", "relative_intensity": 0, "raman_active": false, "kinetic_energy": "O 74%", "motion": "shifts H₂O groups"}, {"frequency_cm-1": 266, "symmetry": "Au (∥ b)", "relative_intensity": 0, "raman_active": false, "kinetic_energy": "O 67%, Cl 17%", "motion": "shifts H₂O groups"}, {"frequency_cm-1": 302, "symmetry": "Ag", "relative_intensity": null, "raman_active": true, "kinetic_energy": "O 82%", "motion": "shifts H₂O groups"}, {"frequency_cm-1": 308, "symmetry": "Bg", "relative_intensity": null, "raman_active": true, "kinetic_energy": "O 76%", "motion": "shifts H₂O groups"}, {"frequency_cm-1": 474, "symmetry": "Bg", "relative_intensity": null, "raman_active": true, "kinetic_energy": "H 92%", "motion": "turns H₂O groups"}, {"frequency_cm-1": 514, "symmetry": "Ag", "relative_intensity": null, "raman_active": true, "kinetic_energy": "H 93%", "motion": "turns H₂O groups"}, {"frequency_cm-1": 520, "symmetry": "Bu (⊥ b)", "relative_intensity": 16, "raman_active": false, "kinetic_energy": "H 90%", "motion": "turns H₂O groups"}, {"frequency_cm-1": 555, "symmetry": "Au (∥ b)", "relative_intensity": 11, "raman_active": false, "kinetic_energy": "H 92%", "motion": "turns H₂O groups"}, {"frequency_cm-1": 572, "symmetry": "Ag", "relative_intensity": null, "raman_active": true, "kinetic_energy": "H 94%", "motion": "turns H₂O groups"}, {"frequency_cm-1": 574, "symmetry": "Bu (⊥ b)", "relative_intensity": 11, "raman_active": false, "kinetic_energy": "H 95%", "motion": "turns H₂O groups"}, {"frequency_cm-1": 614, "symmetry": "Au (∥ b)", "relative_intensity": 8, "raman_active": false, "kinetic_energy": "H 97%", "motion": "turns H₂O groups"}, {"frequency_cm-1": 647, "symmetry": "Bg", "relative_intensity": null, "raman_active": true, "kinetic_energy": "H 94%", "motion": "turns H₂O groups"}, {"frequency_cm-1": 738, "symmetry": "Bu (⊥ b)", "relative_intensity": 20, "raman_active": false, "kinetic_energy": "H 95%", "motion": "turns H₂O groups"}, {"frequency_cm-1": 739, "symmetry": "Ag", "relative_intensity": null, "raman_active": true, "kinetic_energy": "H 95%", "motion": "turns H₂O groups"}, {"frequency_cm-1": 746, "symmetry": "Bg", "relative_intensity": null, "raman_active": true, "kinetic_energy": "H 95%", "motion": "turns H₂O groups"}, {"frequency_cm-1": 783, "symmetry": "Au (∥ b)", "relative_intensity": 7, "raman_active": false, "kinetic_energy": "H 93%", "motion": "turns H₂O groups"}, {"frequency_cm-1": 1602, "symmetry": "Bu (⊥ b)", "relative_intensity": 12, "raman_active": false, "kinetic_energy": "H 93%", "motion": "bends H₂O groups"}, {"frequency_cm-1": 1617, "symmetry": "Au (∥ b)", "relative_intensity": 1, "raman_active": false, "kinetic_energy": "H 93%", "motion": "bends H₂O groups"}, {"frequency_cm-1": 1647, "symmetry": "Ag", "relative_intensity": null, "raman_active": true, "kinetic_energy": "H 94%", "motion": "bends H₂O groups"}, {"frequency_cm-1": 1648, "symmetry": "Bg", "relative_intensity": null, "raman_active": true, "kinetic_energy": "H 94%", "motion": "bends H₂O groups"}, {"frequency_cm-1": 3331, "symmetry": "Ag", "relative_intensity": null, "raman_active": true, "kinetic_energy": "H 94%", "motion": "stretches O–H"}, {"frequency_cm-1": 3333, "symmetry": "Au (∥ b)", "relative_intensity": 89, "raman_active": false, "kinetic_energy": "H 95%", "motion": "stretches O–H"}, {"frequency_cm-1": 3338, "symmetry": "Bg", "relative_intensity": null, "raman_active": true, "kinetic_energy": "H 94%", "motion": "stretches O–H"}, {"frequency_cm-1": 3340, "symmetry": "Bu (⊥ b)", "relative_intensity": 95, "raman_active": false, "kinetic_energy": "H 95%", "motion": "stretches O–H"}, {"frequency_cm-1": 3555, "symmetry": "Bg", "relative_intensity": null, "raman_active": true, "kinetic_energy": "H 94%", "motion": "stretches O–H"}, {"frequency_cm-1": 3556, "symmetry": "Ag", "relative_intensity": null, "raman_active": true, "kinetic_energy": "H 94%", "motion": "stretches O–H"}, {"frequency_cm-1": 3558, "symmetry": "Au (∥ b)", "relative_intensity": 5, "raman_active": false, "kinetic_energy": "H 94%", "motion": "stretches O–H"}, {"frequency_cm-1": 3565, "symmetry": "Bu (⊥ b)", "relative_intensity": 100, "raman_active": false, "kinetic_energy": "H 94%", "motion": "stretches O–H"}]}, "structure": {"cell": {"a": 11.596, "b": 6.359, "c": 6.633, "beta": 106.23}, "sites": [["Sr", "4e", 0, 0.2391, 0.25], ["O", "8f", 0.1094, 0.0837, 0.9734], ["H", "8f", 0.1222, 0.1966, 0.8799], ["H", "8f", 0.1904, 0.0466, 0.057], ["Cl", "8f", 0.1477, 0.4068, 0.6564]], "relaxed_in": "r²SCAN+rVV10", "starting_structure": "a measured one, of the deuterated compound, from the Crystallography Open Database"}, "ground_state": {"method": "r²SCAN+rVV10", "program": "dft", "energy_above_hull_meV_per_atom": 0, "magnetic_order": "none"}, "notes_on_the_results": {"notes": ["The second strongest line, at 3340 cm⁻¹, is 95% as strong as the strongest, so a small error could make them change places.", "The Born charges, as means over directions and each element's atoms, are 2.46 for Sr, −1.23 for O, 0.60 for H and −1.20 for Cl. A line's dipole needn't follow from the mean Born charges, since their principal values run from 0.26 to 1.28 for H."]}, "run_times": {"this_property": ["r²SCAN+rVV10 finite-difference Γ-point phonons with their ground state (18 atoms, 48 k-points): 64 s on 16 vCPUs (AMD EPYC).", "r²SCAN DFPT permittivity and Born charges with their ground state (18 atoms, 48 k-points, further k-points of its own for the field's response): 13 s on 16 vCPUs (AMD EPYC).", "Together these used 21 vCPU-minutes."]}}